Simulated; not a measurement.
{"film": "Ru", "face": "Ru(0001)", "precursor": "Ru(chd)(CO)3", "co_reactants": ["H2"], "abbreviations": {"chd": "1,3-cyclohexadiene, C6H8", "C6H6": "benzene, C6H6"}, "about": "A calculated cycle of thermal atomic layer deposition (ALD), in growth on one face of the film itself, so it says nothing of nucleation on another material. Its values are calculated, and use a measurement only where they say so. The precursor and the process may never have been tried, and volatility wasn't calculated. * marks an adsorbed species, (g) a gas and (s) a solid. Formulas show which atoms are joined, and no multiple bonds.", "caveat": "In rev-vdW-DF2's tests of this slab with Cl, CO and an adatom, a finer k-mesh than the energies' moved an energy of adsorption by up to 0.01 eV (0.5%), a wider cell (where the site was the same) by 0.01 eV (0.6%), and more held layers by 0.07 eV (3.3%), where the percentages are of those energies' mean size.", "series": ["Thermal ALD on Ru(0001) with H2, in which the metal's precursor changes", "Thermal ALD on Ru(0001) from Ru(chd)(CO)3, in which the co-reactant changes", "Thermal ALD from Ru(chd)(CO)3 and H2, in which the film or its face changes"], "conditions": "Ru(chd)(CO)3 at 10 Pa for 2 s, then H2 at 100 Pa for 10 s, each followed by 5 s in vacuum.", "method": {"slab": "The slab was cut from the crystal at rev-vdW-DF2's lattice (a = 2.711, c = 4.276 Å), and is 6.4 Å thick, with its lowest 50% of atoms held.", "dft": "Plane-wave PAW DFT in our DFT code. Each adsorbed fragment and each step was calculated alone on a slab about 11 to 14 Å wide. Learned potentials proposed poses and paths, and rev-vdW-DF2 gave the structures and the adsorbates' harmonic vibrations. r²SCAN+rVV10, optB88-vdW and RPBE are single points on those. optB88-vdW is close kin to rev-vdW-DF2, so their agreement shows little. RPBE has no dispersion, and can leave a molecule unbound on those structures, which acts as a false barrier to its landing, so its kinetics means little for bulky precursors.", "network": "The steps were listed by rule: the loss of each ligand, the scissions of small fragments, chosen transfers of H and of ligands, and the ways to volatile products. A step outside that list may be faster. A metal complex or silane that any of our cycles doses is taken only in the pose in which it lands, even where a step makes it on the face. Some have a form that is lower by 0.2 to about 2 eV, so such a step can be far too slow. A larger ligand breaks down only by the one or two routes that a rough search with the learned potential PET-MAD found easiest, and takes H in one order. That choice matters: for one Ru precursor, adding other cycles' carbon fragments cut the growth 7 to 600 times, and the precursor's own deposition thousands of times.", "rates": "Harmonic transition-state theory, on the adsorbates' own modes less a saddle's lowest, with those under 50 cm⁻¹ raised to that, and ideal gases with their full entropy. There's no tunnelling, and equivalent paths count once. Diffusion and a molecule's landing in its adsorbed state are assumed to have no barrier. An atom joins or leaves a solid, with no barrier, as a bare adatom. On a flat face a lone one usually lies well above the solid, so the last ligand may leave more easily at a real step or island. A metal atom can also do so with one of the face's O, as at a kink, and in a further run with one halogen. Either can give etching, which may or may not be real. Where DFT's layers of a compound film's own elements, or of Al or Zn, gather into islands, atoms also pass straight between those and the solids, which can speed etching as well as growth, though a step's values are a lone adatom's. Other atoms first have to leave theirs.", "simulation": "Our own mean-field rate equations, with 15 sites a nm² and nothing fitted to measurements, ran from the clean face for up to 100 cycles. Residues can go on building up for thousands, so even a growth that isn't marked as still changing may later fall, or stop. By-products never return, one with a metal, Si or B but no C or H leaves no faster than its vapour pressure in that functional allows (where it isn't also a reactant, and the calculated solids and 100 Pa of O2 can make it up; RPBE's is often many powers of ten above the others', and can give false etching), and the face keeps its structure. In a cycle, residues stay on top and block the face, and a solid that their chemical potentials favour is only noted. The precursor was also run by itself, on the steps that all its cycles on this face share, and once more with its metal's carbides, nitrides, oxides and phosphides free to grow and one atomic layer of the film within reach. Any carbon of its own can also become graphite, with no barrier, in a third such run, and in no other. In those three its own O, and its N except on a nitride, are crowded as its other fragments are. No other solid has a surface of its own, so the model can miss the growth of an oxide that ends a real window. The cycles ended sooner only where they repeated exactly, or were very slow to integrate. Any others are marked as still changing if their deposit varied by over 5% plus 0.005 atoms a nm² in the last 30, unless they swing. A swing's mean can depend on the time steps. Bare foreign adatoms that are under 1e-20 a site name no solid, unless the face also holds islands of them, or bare carbon chains.", "crowding": "A fragment's binding weakens as in DFT's layers of it, or of one with the same two or more atoms other than H, and steeply beyond the densest, which a small cell can make too sharp for a large ligand. Any other, and NH3, is raised by the layer's spreading pressure times its van der Waals footprint, and if it's volatile by at most its binding. Any attraction in DFT's layers is left out, unless single atoms gather into islands. A gas with a calculated vapour pressure counts as volatile above 1e-4 Pa, a sharp switch that can itself start or stop the growth. Only this cycle's own layers lend their curves, so another cycle on this face may crowd the same fragment differently. A molecule that may lie on top of the layer takes almost no room, so one that evaporates slowly can pile up past a layer. A metal complex's saddle is raised as its reactants are, and any other by the mean of its two sides. There are no hydrogen bonds between unlike species, so NH3 and H2O are hindered too much. In 5678 of our rev-vdW-DF2 calculations of a fragment or a saddle in a layer of another, made after this rule was chosen, the mean rise was 0.52 eV, and 0.80 eV by this rule, whose mean error was 0.50 eV (77% of the rises' mean size). 40% of those layers were of O, CO, Cl or F, and 75% on pure metals. A full layer can jam, since a step's products need their whole size in it, which can give a false lack of growth. Growth can be very sensitive to those sizes: making one residue 7% smaller cut one cycle's a hundredfold, and giving fragments that differ only in H their own sizes, in place of one, moved some onsets by over 200 K, in several functionals alike. The model also assumes that H crowds only H, that bare metal atoms crowd only each other, that a co-reactant's own O, N, halogen, Si, B, Al or Zn species crowd only each other (but for O beside a halide or oxide precursor), and that all the rest crowd each other. In DFT's layers those groups do crowd each other. The assumption stands in for a real layer's defects and for reactions on top of it, so the groups' amounts can add up to more than a real face holds. One further run has a single group. Where a layer was calculated in two cells, and its lone fragment binds more strongly in the wider one than in the narrower, that gain is left out, as is any smaller repulsion."}, "checks_against_measurements": ["This model missed our pass mark against published processes (70% of each outcome right, and temperatures within 50 K, better than guessing their median and 75% in order). So did an earlier version, whose cases guided its changes. It ran at its own doses, on flat faces, and is fitted to no case, but wasn't built blind to any. Growth counted, self-limited or not, at any temperature that the paper tried, unless one foreign solid stayed favoured. The figures are rev-vdW-DF2's. Its new cases are too few for a pass. Of 6 processes that grew the metal, it grew it in 3, but all of those are just old cases with one more dose. In 6 that grew an oxide or a nitride, it grew no metal, but nothing else either. For 7 precursors, its temperatures of decomposition were a mean 219 K from the published ones (42% of the absolute temperature; +162 K with its sign), or 120 K (23%; +40 K) if their carbon can become graphite, against 85 K for guessing their median. Many of the published ones are only upper bounds, and one is disputed. On the old cases, which are no test of the changes, it grew the metal in 19 of the 24 that did (RPBE in 4, and rev-vdW-DF2 in 2 if every adsorbate crowds every other), and wrongly in 3 of the 11 that didn't. It was off by 78 K (16%; +58 K) in 18 lowest reported temperatures of growth, against 47 K for guessing, and by 267 K (50%; +255 K) in 8 of decomposition, or 126 K (24%; +37 K) with graphite, against 86 K. Temperatures outside 50 to 650 °C count as those ends, and without graphite 9 of the 15 precursors didn't decompose below 650 °C. Most of the processes that grew the metal burn the ligands of Ru, Rh or Ir, and none confirms the model's growth from a chloride, or of a silicide or an aluminide.", "Against the tabulated enthalpies of 26 whole reactions of 12 precursors (halides, carbonyls and RuO₄), for each molecule of precursor, the mean absolute error was 1.57 eV (47% of the mean size) in rev-vdW-DF2, 1.59 (47%) in r²SCAN+rVV10, 1.94 (57%) in optB88-vdW and 1.76 (52%) in RPBE. Every one was too far uphill in every method, so the methods' spread doesn't show this error. VASP repeated three of them in all but RPBE, and was a further 0.05 to 0.36 eV uphill (2% to 13% of the error). In rev-vdW-DF2, 93 differences between them of over 0.3 eV (5.1 on average) were 15% off, and 95% had the right sign. So rev-vdW-DF2 missed our pass mark (0.5 eV and 15%). For 3 that burn two precursors' ligands, the mean absolute error was 5.53 eV (8.9% of the mean size) in rev-vdW-DF2, 4.46 (7.1%) in r²SCAN+rVV10, 5.67 (9.1%) in optB88-vdW and 4.88 (7.8%) in RPBE. So rev-vdW-DF2 missed our pass mark (the same).", "Against 15 barriers of small molecules on Ru, Rh, Ir and NiAl, derived from measurements (three are those of functionals that match molecular beams, one of them RPBE), the mean absolute error was 0.41 eV (46% of the mean size) in rev-vdW-DF2, 0.50 (55%) in r²SCAN+rVV10, 0.35 (39%) in optB88-vdW and 0.16 (18%) in RPBE. On average rev-vdW-DF2 put the 7 from the gas 0.56 eV (77%) too low, the 5 splittings on the surface 0.29 eV (31%) too low and the 3 recombinations 0.28 eV (22%) too high. In rev-vdW-DF2, 29 differences between them of over 0.2 eV (0.87 on average) were 58% off, and 86% had the right sign. So rev-vdW-DF2 missed our pass mark (0.2 eV and 25%, with differences under 50% off and 85% right in sign). RPBE met it. Trends between faces are barely tested. No measured case had a halogen, a precursor or a large ligand, or was on Mo or a silicide.", "Against 9 binding energies of H, O and small molecules on Ru, Rh and Ir, derived from measurements, the mean absolute error was 0.33 eV (29% of the mean size) in rev-vdW-DF2, 0.49 (43%) in r²SCAN+rVV10, 0.33 (29%) in optB88-vdW and 0.29 (25%) in RPBE. In rev-vdW-DF2, all of them were too strong. RPBE's error is mostly that of NH₃ and two alkanes, which it binds too weakly or not at all. In rev-vdW-DF2, 7 differences between them of over 0.2 eV (0.61 on average) were 25% off, and 100% had the right sign. So rev-vdW-DF2 missed our pass mark (0.2 eV and 25%, with differences under 50% off and 85% right in sign). Trends between faces are barely tested. No measured case had a halogen, a precursor or a large ligand, or was on Mo or a compound."], "this_network": {"fragments": 69, "steps": {"with a saddle": 89, "with no saddle on their lowest proposed path": 2, "with an estimated top": 3}, "layers": 11}, "how_steps_are_given": "Each functional's list is the reaction energy and the barrier (electronic, in eV), and log10 of the rate constant per second at 200, 300 and 400 °C. All are for the bare face, and count from reactants that lie apart, so crowding changes them. A rate is the constant times each reactant's coverage, and a landing's is for one site at its dose's pressure. The bonds and the prefactor are rev-vdW-DF2's, and the prefactor goes with the electronic barrier at 300 °C. The lists of fastest steps rank only scissions, chosen transfers and desorption, and not additions or most other reverse steps, which may be faster.", "cycle": {"simulation": "rev-vdW-DF2's at 100 °C", "outcome": "unlimited growth, with solid C favoured", "its last cycle's balance for each Ru atom, to two figures, without traces but with side reactions, which an endless supply of gas can make huge": "Ru(chd)(CO)3(g) → Ru(s) + C6H6(g) + 3 CO(g) + H2(g)", "doubt": "For its gases to leave at 100 °C, the model's crowding has to weaken their binding: C6H6's by at least 1.2 eV. On a real face they may stay, or react in another way.", "route": "One closed route along that cycle's net flows, for one unit of Ru. Others run beside it, so its net reaction needn't be the balance. On balance this route takes up no H2.", "net": {"reaction": "Ru(chd)(CO)3(g) → Ru(s) + C6H6(g) + 3 CO(g) + H2(g)", "electronic energy, and free energy at 200, 300 and 400 °C with each gas at 1 bar, in eV": {"rev-vdW-DF2": [2.6, -0.44, -0.99, -1.54], "r²SCAN+rVV10": [2.89, -0.15, -0.7, -1.25], "optB88-vdW": [2.48, -0.57, -1.12, -1.66], "RPBE": [2.16, -0.88, -1.43, -1.98]}, "agreement": "The functionals agree on the sign at 300 °C, where they differ by up to 0.73 eV, or 69% of its mean size.", "by_other_methods": {"about": "Enthalpy at 298 K, partly from measurement. The gases and the solid's free atoms are in each method, in Gaussians, with rev-vdW-DF2's vibrations. The atoms condense by their elements' measured enthalpies of sublimation (CRC Handbook, 2000), and a compound forms from its elements in rev-vdW-DF2. It has no spin–orbit coupling, whose lowering of a heavy atom would put deposition further downhill. No rate or simulation uses it. Against the tabulated enthalpies of 12 reductions of gaseous halides and oxides by H₂, the mean absolute error was 0.46 eV (20% of the mean size) in ωB97M-V, 0.55 (23%) in ωB97M(2) and 0.35 (15%) in CCSD(T). So ωB97M-V missed our pass mark (0.5 eV and 15%). On the 26 reactions by which the slabs' methods were checked, the mean absolute error was 0.72 eV (21% of the mean size) in ωB97M-V, 0.85 (25%) in ωB97M(2) and 0.32 (9.4%) in CCSD(T). On the 3 that burn ligands, the mean absolute error was 1.68 eV (2.7% of the mean size) in ωB97M-V, 1.68 (2.7%) in ωB97M(2) and 0.32 (2.1%) in CCSD(T) (on the 1 that gave a value). No scored case had Rh or Ir.", "enthalpy_at_25_°C_eV": {"CCSD(T)": 1.58, "ωB97M-V": 1.03, "ωB97M(2)": 2.01}}}, "doses": [{"dose": "Ru(chd)(CO)3", "sum": "Ru(chd)(CO)3(g) → Ru(s) + C6H6(g) + 3 CO(g) + 2 H*", "steps": [{"step": "Ru(chd)(CO)3(g) → Ru(chd)(CO)3*", "rev-vdW-DF2": [-3.74, 0.0, 3.7, 3.7, 3.6], "r²SCAN+rVV10": [-4.39, 0.0, 3.7, 3.7, 3.6], "optB88-vdW": [-3.45, 0.0, 3.7, 3.7, 3.6], "RPBE": [-1.2, 0.0, 3.7, 3.7, 3.6]}, {"step": "Ru(chd)(CO)3* → Ru(cyclo[CH2CHCHCHCHCH])(CO)3* + H*", "rev-vdW-DF2": [-0.33, 0.54, 10.2, 10.9, 11.4], "r²SCAN+rVV10": [-0.39, 0.52, 10.5, 11.1, 11.6], "optB88-vdW": [-0.27, 0.59, 9.7, 10.5, 11.0], "RPBE": [0.07, 0.92, 6.2, 7.6, 8.6], "bonds_at_the_saddle": "C–H 1.42 Å", "log10_prefactor": 15.7}, {"step": "Ru(cyclo[CH2CHCHCHCHCH])(CO)3* → Ru(CO)3* + cyclo[CH2CHCHCHCHCH]*", "rev-vdW-DF2": [-1.02, 0.12, 12.1, 12.3, 12.5], "r²SCAN+rVV10": [-1.06, 0.16, 11.7, 12.0, 12.2], "optB88-vdW": [-1.04, 0.0, 13.0, 13.1, 13.1], "RPBE": [-1.02, 0.01, 13.0, 13.1, 13.1], "bonds_at_the_saddle": "Ru–C 2.49 Å", "log10_prefactor": 13.4}, {"step": "cyclo[CH2CHCHCHCHCH]* → C6H6* + H*", "rev-vdW-DF2": [-0.62, 0.47, 9.4, 10.1, 10.6], "r²SCAN+rVV10": [-0.7, 0.51, 9.0, 9.8, 10.3], "optB88-vdW": [-0.53, 0.53, 8.7, 9.5, 10.1], "RPBE": [-0.48, 0.55, 8.5, 9.4, 10.0], "bonds_at_the_saddle": "C–H 1.60 Å", "log10_prefactor": 14.2}, {"step": "C6H6* → C6H6(g)", "rev-vdW-DF2": [2.45, 2.45, -9.6, -5.1, -1.9], "r²SCAN+rVV10": [2.83, 2.83, -13.7, -8.5, -4.8], "optB88-vdW": [2.2, 2.2, -7.0, -2.9, -0.1], "RPBE": [0.64, 0.64, 9.6, 10.8, 11.6], "log10_prefactor": 16.4}, {"step": "Ru(CO)3* → Ru(CO)2* + CO*", "note": "Its top isn't a converged saddle, but is held where a learned potential's was.", "rev-vdW-DF2": [-0.11, 0.21, 11.0, 11.3, 11.6], "r²SCAN+rVV10": [-0.18, 0.24, 10.7, 11.1, 11.4], "optB88-vdW": [-0.08, 0.23, 10.8, 11.2, 11.5], "RPBE": [-0.05, 0.26, 10.4, 10.9, 11.2], "log10_prefactor": 13.2}, {"step": "Ru(CO)2* → Ru(CO)* + CO*", "rev-vdW-DF2": [0.18, 0.41, 9.1, 9.9, 10.5], "r²SCAN+rVV10": [0.25, 0.51, 8.0, 9.0, 9.7], "optB88-vdW": [0.07, 0.33, 10.0, 10.6, 11.1], "RPBE": [-0.23, 0.13, 12.1, 12.4, 12.6], "bonds_at_the_saddle": "Ru–O 3.27 Å", "log10_prefactor": 13.5}, {"step": "Ru(CO)* → Ru* + CO*", "rev-vdW-DF2": [-0.19, 0.27, 10.0, 10.5, 10.9], "r²SCAN+rVV10": [-0.21, 0.27, 9.9, 10.5, 10.8], "optB88-vdW": [-0.22, 0.26, 10.1, 10.5, 10.9], "RPBE": [-0.22, 0.31, 9.6, 10.2, 10.6], "bonds_at_the_saddle": "Ru–C 2.84 Å", "log10_prefactor": 12.9}, {"step": "CO* → CO(g)", "times": "3", "rev-vdW-DF2": [2.03, 2.03, -5.3, -1.7, 0.8], "r²SCAN+rVV10": [2.22, 2.22, -7.3, -3.4, -0.6], "optB88-vdW": [1.99, 1.99, -4.8, -1.3, 1.1], "RPBE": [1.65, 1.65, -1.2, 1.7, 3.7], "log10_prefactor": 16.2}, {"step": "Ru* → Ru(s)", "reaction_energy_eV": {"rev-vdW-DF2": -1.34, "r²SCAN+rVV10": -1.37, "optB88-vdW": -1.26, "RPBE": -1.24}}]}, {"dose": "H2", "sum": "2 H* → H2(g)", "steps": [{"step": "2 H* → H2*, with no saddle by assumption", "note": "Many starts of H2* fell apart as they relaxed on the learned potential PET-MAD, so the simulation lets it split and rejoin with no saddle, beside any path that has one. DFT didn't test that.", "reaction_energy_eV": {"rev-vdW-DF2": 0.71, "r²SCAN+rVV10": 0.77, "optB88-vdW": 0.67, "RPBE": 0.66}}, {"step": "H2* → H2(g)", "rev-vdW-DF2": [0.52, 0.52, 9.1, 9.9, 10.5], "r²SCAN+rVV10": [0.69, 0.69, 7.3, 8.5, 9.3], "optB88-vdW": [0.44, 0.44, 9.9, 10.6, 11.1], "RPBE": [0.28, 0.28, 11.6, 12.0, 12.3], "log10_prefactor": 14.5}]}]}, "competing_reactions": {"fastest_steps_of_each_reactant_and_ligand": {"Ru(chd)(CO)3*": [{"step": "Ru(chd)(CO)3* → Ru(chd)(CO)2* + CO*", "rev-vdW-DF2": [-0.52, 0.2, 11.0, 11.4, 11.7], "r²SCAN+rVV10": [-0.49, 0.23, 10.7, 11.2, 11.5], "optB88-vdW": [-0.64, 0.11, 12.0, 12.2, 12.4], "RPBE": [-0.77, 0.14, 11.6, 11.9, 12.1], "bonds_at_the_saddle": "Ru–C 2.72 Å", "log10_prefactor": 13.2}, {"step": "Ru(chd)(CO)3* → Ru(cyclo[CH2CHCHCHCHCH])(CO)3* + H*", "values": "as above"}, {"step": "Ru(chd)(CO)3* → Ru(CO)3* + chd*", "note": "Its top isn't a converged saddle, but is held where a learned potential's was.", "rev-vdW-DF2": [-0.57, 1.55, -2.1, 0.7, 2.6], "r²SCAN+rVV10": [-0.62, 1.54, -2.0, 0.8, 2.7], "optB88-vdW": [-0.6, 1.49, -1.4, 1.2, 3.1], "RPBE": [-0.31, 1.98, -6.7, -3.1, -0.6], "log10_prefactor": 14.3}, {"step": "Ru(chd)(CO)3* → Ru(chd)(CO)3(g)", "rev-vdW-DF2": [3.74, 3.74, -19.1, -12.2, -7.3], "r²SCAN+rVV10": [4.39, 4.39, -26.0, -17.9, -12.2], "optB88-vdW": [3.45, 3.45, -16.0, -9.6, -5.2], "RPBE": [1.2, 1.2, 8.0, 10.2, 11.7], "log10_prefactor": 20.7}], "H2*": [{"step": "H2* → 2 H*", "rev-vdW-DF2": [-0.71, 0.04, 13.0, 13.1, 13.1], "r²SCAN+rVV10": [-0.77, 0.02, 13.0, 13.1, 13.1], "optB88-vdW": [-0.67, 0.05, 13.0, 13.1, 13.1], "RPBE": [-0.66, 0.04, 13.0, 13.1, 13.1], "bonds_at_the_saddle": "H–H 1.18 Å", "log10_prefactor": 13.4}, {"step": "H2* → H2(g)", "values": "as above"}], "chd*": [{"step": "chd* → cyclo[CH2CHCHCHCHCH]* + H*", "rev-vdW-DF2": [-0.78, 0.02, 13.0, 13.1, 13.1], "r²SCAN+rVV10": [-0.83, 0.02, 13.0, 13.1, 13.1], "optB88-vdW": [-0.72, 0.09, 13.0, 13.1, 13.1], "RPBE": [-0.64, 0.1, 12.9, 12.9, 13.0], "bonds_at_the_saddle": "C–H 1.39 Å", "log10_prefactor": 13.2}, {"step": "chd* → chd(g)", "rev-vdW-DF2": [2.48, 2.48, -8.4, -3.8, -0.6], "r²SCAN+rVV10": [2.89, 2.89, -12.8, -7.4, -3.7], "optB88-vdW": [2.29, 2.29, -6.4, -2.1, 0.8], "RPBE": [0.72, 0.72, 10.3, 11.7, 12.6], "log10_prefactor": 18.0}], "CO*": [{"step": "CO* → CO(g)", "values": "as above"}, {"step": "CO* → C* + O*", "rev-vdW-DF2": [-0.25, 2.03, -8.7, -5.1, -2.5], "r²SCAN+rVV10": [-0.44, 2.07, -9.1, -5.4, -2.8], "optB88-vdW": [-0.18, 2.13, -9.8, -5.9, -3.2], "RPBE": [0.21, 2.42, -12.9, -8.5, -5.4], "bonds_at_the_saddle": "C–O 1.77 Å", "log10_prefactor": 12.8}]}, "the_precursor_alone": {"about": "One dose and purge of the precursor on the clean face at 400 °C, in rev-vdW-DF2's simulation.", "gases_given_off_less_taken_up_per_nm2": {"CO(g)": 370000, "H2(g)": 120000, "Ru(chd)(CO)3(g)": -120000, "C6H6(g)": 120000, "chd(g)": 2.4}, "left_on_each_nm2": {"CCHC*": 0.75, "C2*": 0.13}, "one_of_its_routes": "Ru(chd)(CO)3(g) → Ru(s) + C6H6(g) + 3 CO(g) + H2(g)", "steps": [{"step": "Ru(chd)(CO)3(g) → Ru(chd)(CO)3*", "values": "as above"}, {"step": "Ru(chd)(CO)3* → Ru(cyclo[CH2CHCHCHCHCH])(CO)3* + H*", "values": "as above"}, {"step": "Ru(cyclo[CH2CHCHCHCHCH])(CO)3* → Ru(CO)3* + cyclo[CH2CHCHCHCHCH]*", "values": "as above"}, {"step": "cyclo[CH2CHCHCHCHCH]* → C6H6* + H*", "values": "as above"}, {"step": "C6H6* → C6H6(g)", "values": "as above"}, {"step": "Ru(CO)3* → Ru(CO)2* + CO*", "values": "as above"}, {"step": "Ru(CO)2* → Ru(CO)* + CO*", "values": "as above"}, {"step": "Ru(CO)* → Ru* + CO*", "values": "as above"}, {"step": "CO* → CO(g)", "times": "3", "values": "as above"}, {"step": "2 H* → H2*", "rev-vdW-DF2": [0.71, 0.75, 5.9, 7.5, 8.5], "r²SCAN+rVV10": [0.77, 0.79, 5.4, 7.0, 8.2], "optB88-vdW": [0.67, 0.72, 6.4, 7.9, 8.9], "RPBE": [0.66, 0.7, 6.5, 7.9, 9.0], "bonds_at_the_saddle": "H–H 1.18 Å", "log10_prefactor": 14.1}, {"step": "H2* → H2(g)", "values": "as above"}, {"step": "Ru* → Ru(s)", "values": "as above"}]}, "by_thermodynamics": {"about": "Each reactant's most favourable overall reaction by itself or with the film, whatever its rate, among the calculated solids and this network's gases, by rev-vdW-DF2's free energy at 300 °C.", "Ru(chd)(CO)3": {"reaction": "Ru(chd)(CO)3(g) → Ru(s) + 11/2 C(s) + 3/2 CO2(g) + 2 CH4(g)", "electronic energy, and free energy at 200, 300 and 400 °C with each gas at 1 bar, in eV": {"rev-vdW-DF2": [-3.62, -4.99, -5.26, -5.51], "r²SCAN+rVV10": [-3.72, -5.1, -5.36, -5.61], "optB88-vdW": [-3.59, -4.96, -5.23, -5.48], "RPBE": [-2.92, -4.29, -4.55, -4.81]}, "agreement": "The functionals agree on the sign at 300 °C, where they differ by up to 0.81 eV, or 16% of its mean size."}, "H2": "none"}, "decomposition_in_the_gas": {"method": "Single points in Gaussian bases in our DFT code, on PBE0-D3(BJ) structures, for the single steps that a search with the learned potential OrbMol-v2 found likeliest. Saddles have transition-state theory's rates, and bonds that break without one a ceiling, from rejoining at every collision. The rates are for 10 Pa of the vapour in 100 Pa of N2, and are forward ones alone, so less is lost where the products rejoin. Surfaces, chains and routes of several steps aren't counted, and can be far faster. Against 5 measured rates of silanes' and aluminium alkyls' eliminations at high pressure, the rates were off by a mean factor of 18.1 in ωB97M-V, 19.8 in PBE0-D3(BJ) and 86.0 in r²SCAN-D4. As free-energy barriers, in ωB97M-V, 8 differences between them of over 0.2 eV (0.68 on average) were 29% off, and 100% had the right sign. So ωB97M-V missed our pass mark (tenfold, with differences under 50% off and 85% right in sign). No transition metal's rate was checked, nor the slowing at low pressure. These rates aren't in the simulation.", "Ru(chd)(CO)3": {"fastest_at_400_°C": "Ru(chd)(CO)3 → Ru(chd)(CO)2 + CO", "doubts": ["A cyclic diene can pass its hydrogens to the metal and on to another ligand, or lose them as H2, in several steps, which the total lacks."], "log10 of a ceiling on the calculated channels' forward rate per second at 200, 300 and 400 °C": {"ωB97M-V": [0.9, 4.0, 5.7], "PBE0-D3(BJ)": [-1.1, 2.3, 4.6], "r²SCAN-D4": [-1.6, 1.9, 4.3], "ωB97M(2)": [-0.6, 2.7, 4.9], "CCSD(T)": [0.6, 3.7, 5.6]}}, "H2": {"fastest_at_400_°C": "H2 → 2 H", "log10 of a ceiling on the calculated channels' forward rate per second at 200, 300 and 400 °C": {"ωB97M-V": [-39.8, -31.6, -25.8], "PBE0-D3(BJ)": [-38.0, -30.1, -24.5], "r²SCAN-D4": [-39.4, -31.3, -25.6], "ωB97M(2)": [-39.8, -31.6, -25.8], "CCSD(T)": [-40.2, -31.9, -26.1]}}}}, "simulated_growth": {"about": "Simulated every 25 °C. Growth is the metal's atoms a nm² in the last cycle, and counts from 0.15. It's unlimited, as in chemical vapour deposition, if it's over 30 or if a dose of the precursor by itself still deposits over a quarter as much after 200 to 1,900 s of it, on the shared steps, which lack any traps or routes that this cycle's add. That deposit may then still be changing, by tenfold or more. What one reactant deposits otherwise is named at about that share, and etching is a net loss of the metal. Such rates assume an endless supply of gas. Self-limited growth needn't be saturated, since the cycle may clear the residues that stop a reactant by itself. A window is where growth is self-limited, the metal's share of the deposit is within 9 at.% of the film's, the precursor doesn't go on depositing with its residues, and no foreign solid is named. One is named only if it's favoured at the end of every dose (in unlimited growth, of the precursor's), among the elements and the incomplete set of compounds, nearly all binary, that were calculated. The face also has to hold over one atom a nm² of each of its foreign elements, even if only in whole ligands, so a solid may be favoured within a window too. Of several, the one that gains most for each of its atoms is named, though another may be more stable. All four functionals put every checked deposition from a halide, a carbonyl or RuO4 too far uphill, by about half of its enthalpy's mean size, so a lack of growth, or etching, may be false even where they agree.", "doubt": "The precursor's carbon has no sink in the model's main runs, so any that stays shuts the face, and limits the growth by assumption. A lack of deposition by the precursor alone, or a window's upper end, is therefore no sign that it's stable. In the other limit, if its carbon can also become graphite with no barrier, which may be too easy, the precursor alone first goes on depositing at 100 °C in rev-vdW-DF2. Only bare C atoms and chains become graphite, so any other fragments can jam the face, and delay that by over 100 K.", "rev-vdW-DF2": {"outcomes": {"50 to 75 °C": "no growth of Ru", "100 to 525 °C": "unlimited growth, with solid C favoured", "550 to 650 °C": "unlimited growth, with solid C favoured; the precursor by itself deposits more if its residues can form RuC (which is unstable to its elements at 300 °C, and so stands for an impure film)"}, "°C": [100, 200, 250, 300, 350, 400], "Ru in a cycle": [0.81, 42, 960, 10000, 35000, 110000, 120000], "Ru from the precursor alone, with no sink for its carbon": [0.81, 42, 960, 100000], "Ru from the precursor alone, if its residues can form solids, and its carbon graphite, with no barrier": [0.81, 42, 960, 11000, 76000, 130000, 120000], "C left in broken ligands by its first dose": [0, 0, 0, 0.075, 0.91, 4.7, 11], "at_75_°C_where_the_cycles_give_no_growth": {"left_on_each_nm2": {"CO*": 12, "H*": 5.3}, "most_limiting_step": "CO* → CO(g), in the dose and purge of Ru(chd)(CO)3. Its barrier on the bare face is 2.03 eV. Made ten times faster both ways, it raises the growth a few cycles later from 0.065 to 0.47, the most of 7 tried that pile up no residue. Over the last 20 of 200 more cycles the mean growth is 0.47 with that haste, and 0.065 without."}}, "r²SCAN+rVV10": {"outcomes": {"50 to 75 °C": "no growth of Ru", "100 to 575 °C": "unlimited growth, with solid C favoured", "600 to 650 °C": "unlimited growth, with solid C favoured; the precursor by itself deposits more if its residues can form RuC (which is unstable to its elements at 300 °C, and so stands for an impure film)"}, "°C": [100, 200, 250, 300, 350, 400], "Ru in a cycle": [0.19, 6.9, 190, 2800, 25000, 110000, 120000], "Ru from the precursor alone, with no sink for its carbon": [0.19, 6.9, 190, 2700, 5500, 12000, 57000], "Ru from the precursor alone, if its residues can form solids, and its carbon graphite, with no barrier": [0.19, 6.9, 190, 2800, 25000, 120000, 120000], "C left in broken ligands by its first dose": [0, 0, 0, 0.014, 0.17, 1.1, 3.9], "at_75_°C_where_the_cycles_give_no_growth": {"left_on_each_nm2": {"H*": 13, "CO*": 12}, "most_limiting_step": "CO* → CO(g), in the dose and purge of Ru(chd)(CO)3. Its barrier on the bare face is 2.22 eV. Made ten times faster both ways, it raises the growth a few cycles later from 0.042 to 0.23, the most of 7 tried that pile up no residue. Over the last 20 of 200 more cycles the mean growth is 0.23 with that haste, and 0.042 without."}}, "optB88-vdW": {"outcomes": {"50 °C": "no growth of Ru", "100 to 550 °C": "unlimited growth, with solid C favoured", "575 to 600 °C": "unlimited growth, with solid C favoured; the precursor by itself deposits more if its residues can form RuC (which is unstable to its elements at 300 °C, and so stands for an impure film)", "625 to 650 °C": "unlimited growth, with solid C favoured"}, "°C": [100, 200, 250, 300, 350, 400], "Ru in a cycle": [2.4, 100, 1900, 130000, 120000], "Ru from the precursor alone, with no sink for its carbon": [2.4, 100, 1900, 18000], "Ru from the precursor alone, if its residues can form solids, and its carbon graphite, with no barrier": [2.4, 100, 1900, 19000, 89000, 130000, 120000], "C left in broken ligands by its first dose": [0, 0, 0, 6.3, 15], "at_50_°C_where_the_cycles_give_no_growth": {"left_on_each_nm2": {"CO*": 12, "H*": 3.9}, "most_limiting_step": "CO* → CO(g), in the dose and purge of Ru(chd)(CO)3. Its barrier on the bare face is 1.99 eV. Made ten times faster both ways, it raises the growth a few cycles later from 0.017 to 0.11, the most of 8 tried that pile up no residue. Over the last 20 of 200 more cycles the mean growth is 0.11 with that haste, and 0.017 without."}}, "RPBE": {"°C": [100, 200, 250, 300, 350, 400], "Ru in a cycle": [900, 2800, 5300, 5100], "Ru from the precursor alone, with no sink for its carbon": [900, 2700, 450, 110], "Ru from the precursor alone, if its residues can form solids, and its carbon graphite, with no barrier": [900, 2900, 7600, 12000], "still_changing_in_the_last_cycle": "350 °C", "C left in broken ligands by its first dose": [0, 0, 0, 0, 0.017, 0.49], "at_75_°C_where_the_cycles_give_no_growth": {"most_limiting_step": "CO* → CO(g), in the dose and purge of Ru(chd)(CO)3. Its barrier on the bare face is 1.65 eV. Made ten times faster both ways, it raises the growth a few cycles later from 0.081 to 0.24, the most of 6 tried that pile up no residue. Over the last 20 of 200 more cycles the mean growth is 0.29 with that haste, and 0.081 without."}}, "rev-vdW-DF2, if every adsorbate crowds every other": {"50 to 75 °C": "no growth of Ru", "100 to 575 °C": "unlimited growth, with solid C favoured", "600 °C": "unlimited growth, with solid C favoured; the precursor by itself deposits more if its residues can form RuC (which is unstable to its elements at 300 °C, and so stands for an impure film)", "625 to 650 °C": "unlimited growth, with solid C favoured"}}, "one_simulated_cycle": {"about": "Cycle 23 of rev-vdW-DF2's simulation at 100 °C, on each nm². Only the largest amounts are given.", "doses": [{"dose": "Ru(chd)(CO)3", "gases_given_off_less_taken_up": {"CO(g)": 2.4, "H2(g)": 0.84, "C6H6(g)": 0.81, "Ru(chd)(CO)3(g)": -0.81}, "left_after_its_purge": {"CO*": 12, "H*": 3.6}}, {"dose": "H2", "gases_given_off_less_taken_up": {"H2(g)": -0.032}, "left_after_its_purge": {"CO*": 12, "H*": 3.7}}]}, "simulated_window_up_to_400_°C": {"rev-vdW-DF2": "none", "r²SCAN+rVV10": "none", "optB88-vdW": "none", "RPBE": "none", "agreement": "No functional has one.", "rev-vdW-DF2, if every adsorbate crowds every other": "none"}}